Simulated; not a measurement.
{"formula": "CaCu2Al2", "space_group": "I4/mmm", "property": "core-level shift in X-ray photoemission", "of": {"line": "Cu 2p", "reference": "copper, in space group 225"}, "method": {"name": "r²SCAN without spin–orbit coupling, with a core electron lifted to the Fermi level on one atom in a supercell of 80 atoms, and the valence electrons relaxed (ΔSCF). Our own script subtracts the reference crystal's result", "program": "VASP 6.6.1", "known_error": "In our tests on 43 lines of metals it missed the measured shifts by 0.3 eV on average, and Pd's and Pt's in intermetallics were about 0.6 too high."}, "notes": ["The sites of Cu are numbered as the structure lists them, and a value without a site is the mean over its atoms.", "A positive shift is a higher binding energy than the reference's. The initial-state part is from the level's depth in the ground state, and the screening part is positive where the hole is screened less well than in the reference. Satellites, vibrations and surfaces are left out.", "The level's depth is from the crystal's own cell, and the screening part from two runs of the supercell with the same settings, with the hole and without. There the hole's atom is a species of its own, and the others may have softer PAW files.", "The reference was calculated at its measured structure."], "values": {"binding_energy_from_the_fermi_level_eV": 933.36, "binding_energy_shift_eV": 0.66, "initial_state_part_eV": 0.74, "screening_part_eV": -0.08, "binding_energy_from_the_fermi_level_by_site_eV": {"Cu1": 933.29, "Cu2": 933.43}, "binding_energy_shift_by_site_eV": {"Cu1": 0.59, "Cu2": 0.73}, "initial_state_part_by_site_eV": {"Cu1": 0.69, "Cu2": 0.8}, "screening_part_by_site_eV": {"Cu1": -0.09, "Cu2": -0.07}, "counted_from": "the Fermi level", "reference_counted_from": "the Fermi level"}, "structure": {"cell": {"a": 4.196, "c": 20.242}, "sites": [["Ca", "4e", 0, 0, 0.1284], ["Cu", "4d", 0, 0.5, 0.25], ["Cu", "4e", 0, 0, 0.4333], ["Al", "4c", 0, 0.5, 0], ["Al", "4e", 0, 0, 0.3114]], "relaxed_in": "r²SCAN", "starting_structure": "a calculated one from the Alexandria database"}, "ground_state": {"method": "r²SCAN", "program": "our DFT code", "energy_above_hull_meV_per_atom": 65, "magnetic_order": "none"}, "notes_on_the_results": {"notes": ["The remaining notes are on the crystal's structure and ground state.", "Another structure of this formula, one from Alexandria in space group I4/mmm too but with its atoms arranged differently, lies 20 meV per atom below the crystal."]}, "run_times": {"this_property": ["VASP, r²SCAN ground state with its core levels, 2 runs: 18 s (1 atom, 26×26×26 k-mesh) and 94 s (10 atoms, 576 k-points) on 16 vCPUs (AMD EPYC).", "VASP, r²SCAN ΔSCF core-level binding energy from a ground state and a core-hole run, 3 runs: from 3.9 min (27 atoms, 4×4×4 k-mesh) to 32 min (80 atoms, 25 k-points) on 16 vCPUs (AMD EPYC), summing to 60 min.", "Together these used 16 vCPU-hours.", "Its runs, timed or not, include those on its reference."]}}